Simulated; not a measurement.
{"formula": "LaCuGaAl", "space_group": "R3m", "property": "orbital make-up of the electronic states", "method": {"name": "r²SCAN, with Löwdin's projections of the states", "program": "our DFT code", "known_error": "In our tests on 61 crystals, our DFT code and VASP agreed within 0.05 eV on a centre and 1 point on a share nine times in ten, but another choice of orbitals often changes a share by 10 to 60% of itself, and typically moves a centre by 0.1 eV, or by 0.3 for an early metal's d and 0.7 for a metal's p."}, "notes": ["Our DFT code projects the states on free atoms' orbitals, made orthogonal by Löwdin's method, and our own script averages over energy, so counts and shares are approximate.", "A shell's centre is the mean energy of the middle 80% of its filled states, over all its element's atoms, and its marks are the means around their 10% and 90% points. Its count includes its share of the bonds, so a formally empty shell has one too.", "Energies are from the Fermi level, and states are counted down to −12 eV, or −17 for La 5d, Ga 4s, Ga 4p and Al 3p. A shell may have gaps between its marks, so its centre is a mean and needn't be a level. Weight in a distant band can pull a mark far out, and the centre too.", "Densities of states are of both spins, and are converged to about 5%, except beside narrow peaks and in dips. Those at the Fermi level are averaged over about 0.1 eV, so beside a steep edge they take in its tail.", "The rest of the states lies in shells that aren't named, such as most elements' outer s, or in no orbital, as between the atoms. Most metals' empty p shells aren't projected on, so their neighbours' counts and shares take in part of that weight.", "The d shell of La is wide enough to take in part of the neighbours' states, so its weight in the filled states and at the Fermi level can be too high.", "The f shell of La is empty in the free atom, so its count is mixed in from other states, and its weight in the filled states and at the Fermi level depends much on the projection."], "values": {"filled_shells": {"La 5d": {"electrons_per_atom": 2.1, "centre_eV": -1.62, "lower_mark_eV": -5.7, "upper_mark_eV": -0.3}, "La 4f": {"electrons_per_atom": 0.1, "centre_eV": -1.24, "lower_mark_eV": -4.3, "upper_mark_eV": -0.1}, "Cu 3d": {"electrons_per_atom": 9.7, "centre_eV": -3.44, "lower_mark_eV": -4.2, "upper_mark_eV": -2.7}, "Ga 4s": {"electrons_per_atom": 1.1, "centre_eV": -6.33, "lower_mark_eV": -8.7, "upper_mark_eV": -2.1}, "Ga 4p": {"electrons_per_atom": 2.4, "centre_eV": -2.52, "lower_mark_eV": -6.3, "upper_mark_eV": -0.4}, "Al 3p": {"electrons_per_atom": 2.2, "centre_eV": -2.57, "lower_mark_eV": -7.2, "upper_mark_eV": -0.4}}, "states_at_the_fermi_level_per_eV_per_atom": 0.54, "mean_states_per_eV_per_atom_in_ranges_from_the_fermi_level": {"−1.5 to 0 eV": 0.66, "−0.3 to 0 eV": 0.56, "0 to 0.3 eV": 0.48, "0 to 1.5 eV": 0.35}, "shares_at_the_fermi_level_percent": {"La 5d": 38, "Al 3p": 20, "Ga 4p": 20, "Cu 3d": 6, "La 4f": 5, "Ga 4s": 2, "the rest": 8}, "states_at_the_fermi_level_per_eV_per_atom_of_its_element": {"La 5d": 0.83, "La 4f": 0.11, "Cu 3d": 0.12, "Ga 4s": 0.047, "Ga 4p": 0.43, "Al 3p": 0.44}}, "structure": {"cell": {"a": 4.185, "c": 16.723}, "sites": [["La", "3a", 0, 0, 0], ["Cu", "3a", 0, 0, 0.5005], ["Ga", "3a", 0, 0, 0.2087], ["Al", "3a", 0, 0, 0.7968]], "relaxed_in": "r²SCAN", "starting_structure": "a calculated one from the Alexandria database"}, "ground_state": {"method": "r²SCAN", "program": "our DFT code", "energy_above_hull_meV_per_atom": 102, "magnetic_order": "none"}, "notes_on_the_results": {"notes": ["Within 1.5 eV of the Fermi level the density of states, per eV and atom and averaged over about 0.1 eV, is highest (0.90) at −0.50 eV. It stays above half of that from −1.58 to +0.23 eV, which reaches beyond those 1.5 eV. Within 1.5 eV of the Fermi level it is lowest (0.18) at +1.30 eV."]}, "run_times": {"this_property": ["Our DFT code, r²SCAN single point with density of states (4 atoms, 10×10×10 k-mesh, 19×19×19 k-mesh for the density of states): 23 s on 16 vCPUs (AMD EPYC)."]}}